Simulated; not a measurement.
{"formula": "MnCo2", "space_group": "Fd-3m", "property": "optical response and colour of a metal", "method": {"name": "r²SCAN", "program": "dft", "known_error": "In our tests on 21 metals, its reflectance near 633 nm missed the measured one by 4 percentage points in the median, but by 19 to 28 in copper, TiN and AuAl₂, and in an earlier test by 38 in VN."}, "notes": ["The spectrum is that of independent particles, without local fields or spin–orbit coupling. The free electrons' damping isn't calculated, but taken as 0.1 eV. The transitions between bands are smeared by 0.1 eV, and their lifetimes, which would smooth peaks and dips, are left out.", "A reflectance is a flat surface's at normal incidence, and the colour is that of its mirror reflection in daylight. They and ε are means over polarisations. The film is free-standing and has that mean ε, and the sunlight is AM1.5G. The sphere is far smaller than the wavelength, and a value for a range is a mean over photon energy. The dip is the lowest clear local minimum from 390 to 750 nm, and its place is only rough.", "These are the figures of the magnetic order that is given, and can change much with that order. The plasma energy and colour can be far off if the moments are false.", "The lowest plasmon is taken as the first energy at which ε₁ rises through zero with an ε₂ under 2, or under 5 if that zero is sharp. The strongest peak of energy loss can lie far higher. Over 8 eV ε₁ often grazes zero, so the plasmon can be many eV wide, and another zero could have counted. Its energy hasn't been tested against measurement.", "The remaining notes are on the crystal's structure and ground state.", "r²SCAN puts the magnetic metals Cr, Fe and Co too low in energy beside many of their compounds, so one that has been made can seem unstable, most of all where that element is among its competing phases.", "r²SCAN can give a metal moments that are too large, or that the real one lacks, and can choose the wrong order.", "r²SCAN's large moments on Mn made several metals' volumes over 5% too large in our tests."], "caution": "The crystal's structure or ground state is in some doubt; see the notes after the results.", "values": {"unscreened_plasma_energy_of_free_electrons_eV": 6.23, "lowest_plasmon_eV": 8.7, "interband_onset_eV": null, "reflectance_percent": {"450 nm": 57, "550 nm": 58, "633 nm": 57, "650 nm": 58}, "permittivity_at_633_nm": {"ε1": -2.7, "ε2": 21}, "dip_in_reflectance": {"wavelength_nm": 610, "reflectance_percent": 56}, "interband_ε2": {"0.5 eV": 24, "0.75 eV": 14, "1 eV": 21, "1.25 eV": 29, "1.5 eV": 26, "2 eV": 20, "3 eV": 17, "5 eV": 6.2}, "plasmonic_quality_−ε1/ε2_at_633_nm": 0.13, "colour_CIELAB": {"L*": 80, "a*": -1, "b*": 0, "C*": 1}, "sunlight_absorbed_by_an_opaque_piece_percent": 36, "daylight_through_a_10_nm_film_percent": 20, "absorption_of_a_small_sphere_in_water_um2_per_um3": {"400 to 700 nm": 14, "700 to 1350 nm": 5.3}, "mean_interband_ε2_from_800_to_2500_nm": 22}, "structure": {"origin_choice": 2, "cell": {"a": 6.652}, "sites": [["Mn", "8a", 0.125, 0.125, 0.125], ["Co", "16d", 0.5, 0.5, 0.5]], "relaxed_in": "r²SCAN", "starting_structure": "a calculated one from the Open Quantum Materials Database"}, "ground_state": {"method": "r²SCAN", "program": "dft", "energy_above_hull_meV_per_atom": 66, "magnetic_order": "ferromagnetic"}, "notes_on_the_results": {"notes": ["With the transitions between bands, the lowest plasmon lies at 8.70 eV, where the mean ε₁ rises through zero and ε₂, with the free electrons' part, is 1.8.", "Up to 8 eV, the mean ε₂ of the transitions between bands has a local peak of 28 at 1.3 eV. It is already over 1 at 0.3 eV, the lowest energy that is looked at, so no onset is given. A clear window, in which it stays under 1 just above the plasmon, is looked for only where the plasmon lies under 5 eV.", "The absorption of a small sphere of it in water has no strong, clear peak between 0.5 and 5 eV, but rises to 86 μm² per μm³ by 5 eV. The sphere's plasmon needs ε₁ near −3.5 and a small ε₂.", "The remaining notes are on the crystal's structure and ground state.", "The crystal lies 66 meV per atom above another structure of this formula, one from our own calculations in space group Cmmm."]}, "run_times": {"this_property": ["r²SCAN single point with independent-particle optics (6 atoms, 11×11×11 k-mesh, 113 bands, k·p interpolation between the k-points, spin-polarised): 1.8 min on 4 vCPUs (Intel Xeon)."]}}